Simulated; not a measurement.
{"formula": "TiNbRu2", "space_group": "P4/mmm", "property": "plasma frequency and Fermi velocity", "method": {"name": "r²SCAN", "program": "The DFT code and BoltzTraP2 26.3.1", "known_error": "In our tests on 28 metals, its plasma frequencies missed the measured ones by 13% in the median and were mostly too high, most of all in the magnets Fe and FeSn, at 1.7 and 2.6 times the measured."}, "notes": ["BoltzTraP2 interpolated the bands from 726 irreducible k-points. The sums over the Fermi surface are at 300 K, without spin–orbit coupling. The plasma frequency is Drude's, unscreened. All electrons are taken to have one mean free path λ, which isn't calculated. Correlations that make electrons heavier are left out."], "values": {"plasma_frequency_eV": 4.58, "rms_fermi_velocity_1e5_m_per_s": 4.09, "resistivity_times_mean_free_path_1e-16_ohm_m2": 11.0, "lowest_plasma_frequency_eV": 3.81, "highest_plasma_frequency_eV": 4.91, "resistivity_times_mean_free_path_along_best_axis_1e-16_ohm_m2": 9.92, "resistivity_times_mean_free_path_along_worst_axis_1e-16_ohm_m2": 14.2}, "structure": {"cell": {"a": 3.083, "c": 6.329}, "sites": [["Ti", "1a", 0, 0, 0], ["Nb", "1b", 0, 0, 0.5], ["Ru", "2h", 0.5, 0.5, 0.2368]], "relaxed_in": "r²SCAN", "starting_structure": "a calculated one from the Alexandria database"}, "ground_state": {"method": "r²SCAN", "program": "dft", "energy_above_hull_meV_per_atom": 29, "magnetic_order": "none"}, "notes_on_the_results": {"notes": ["The plasma frequency is 4.91 eV in the ab plane and 3.81 along c, with a root mean square of 4.58. On their own k-mesh, these sums have 0.72 states per eV and atom at the Fermi level.", "The resistivity times λ is 9.92 × 10⁻¹⁶ Ω m² in the ab plane and 14.2 along c, with a harmonic mean of 11.0."]}, "run_times": {"this_property": ["r²SCAN single point with band energies, 5 runs (4 atoms, 810 k-points): from 6 s (bands at 126 k-points) to 11 s (bands at 726 k-points) on 4 vCPUs (AMD EPYC), summing to 44 s.", "BoltzTraP2, band interpolation and Boltzmann transport, 3 runs (4 atoms): from 6 s (5 bands, 126 irreducible k-points) to 10 s (6 bands, 726 irreducible k-points) on 4 vCPUs (AMD EPYC), summing to 22 s.", "Together these used 4.4 vCPU-minutes."]}}